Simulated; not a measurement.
{"formula": "Ca3SiH2", "space_group": "Cmcm", "property": "relaxed structure and formation energy", "method": {"name": "r²SCAN", "program": "dft", "known_error": "On compounds other than oxides and halides in our tests, it missed measured formation enthalpies by 0.06 eV per atom and volumes by 1.6% on average. Its competing phases and elements may have used any of our builds. Put on one zero, their energies agreed within 0.13 meV per atom in nine of ten, but about one magnetic run in fifty ended in another state."}, "notes": ["A learned potential took the relaxation's first steps, and DFT finished it. No distortion of lower symmetry was looked for, except any that an order of spins or orbitals brings, so the crystal may be unstable against one.", "The hull is built from a list of measured and predicted phases of these elements, in the same method. Most of those were relaxed by a learned potential and then loosely by DFT, which in a few left the potential's cell as it was.", "The formation energy leaves out zero-point energy, which matters with so much hydrogen.", "A label such as Ca1 counts that element's sites, in the structure's order.", "The formation energy is relative to fcc Ca, diamond Si and H₂ molecules.", "Our list of phases has no other structure of this formula, so none was compared."], "caution": "Some of these results are doubtful; see the notes after them.", "values": {"formation_energy_eV_per_atom": -0.584, "energy_above_hull_meV_per_atom": 25, "cohesive_energy_eV_per_atom": 3.18, "band_gap_eV": 0.59, "gap_is_direct": true, "least_direct_gap_eV": 0.59, "density_g_per_cm3": 2.05, "volume_Å3_per_atom": 20.26, "magnetic_order": "none", "dimensions_of_bonding": 3, "is_polar": false, "nearest_neighbours_Å": {"Ca–H": 2.21, "Ca–Si": 3.16}, "neighbours": {"Ca1": "4 H at 2.23 Å and 2 Si at 3.24 Å (Si–Ca–Si 99°) [CaH₄, all to one side, with angles of 67, 75 and 111°]", "Ca2": "2 H at 2.21 Å (68° apart) and 3 Si (2 at 3.16 and 1 at 3.31 Å)", "Si": "8 Ca (4 at 3.16, 2 at 3.24 and 2 at 3.31 Å)", "H": "4 Ca (2 at 2.21 and 2 at 2.23 Å) [HCa₄ tetrahedron, angles 105 to 112°]"}, "shortest_distances_of_other_pairs_Å": {"Ca–Ca": 3.47}, "lowest_mixture_of_other_formulas": [{"formula": "CaH2", "space_group": "Pnma", "share_of_atoms": 0.5, "formation_energy_eV_per_atom": -0.673, "structure_is_from": "the Materials Project"}, {"formula": "Ca2Si", "space_group": "Pnma", "share_of_atoms": 0.5, "formation_energy_eV_per_atom": -0.544, "structure_is_from": "the Materials Project"}], "energy_above_that_mixture_meV_per_atom": 25}, "structure": {"cell": {"a": 8.691, "b": 11.344, "c": 4.932}, "sites": [["Ca", "4c", 0, 0.1115, 0.25], ["Ca", "8g", 0.1995, 0.3819, 0.25], ["Si", "4c", 0, 0.7029, 0.25], ["H", "8e", 0.1564, 0, 0]], "relaxed_in": "r²SCAN", "before_relaxation": {"source": "a calculated one, made by putting other elements into a structure from the Materials Project or the Crystallography Open Database and relaxing it with the learned potential PET-OMat", "space_group": "Cmcm", "cell": {"a": 8.7, "b": 11.341, "c": 4.926}, "sites": [["Ca", "4c", 0, 0.1121, 0.25], ["Ca", "8g", 0.1984, 0.3818, 0.25], ["Si", "4c", 0, 0.7029, 0.25], ["H", "8e", 0.1562, 0, 0]]}}, "notes_on_the_results": {"notes": ["With a gap as narrow as this crystal's, r²SCAN can put the wrong valley lowest, as it does in Ge.", "Through its 4 H, Ca1 shares edges with 4 Ca, and corners with 4 Ca (Ca–H–Ca 108°). Through its 2 H, Ca2 shares an edge with 1 Ca, and corners with 4 Ca (Ca–H–Ca 108 to 111°). That count leaves out Si.", "The relaxed crystal is itself among the listed phases, one built by analogy with a form of Ca₃SnH₂.", "No moments survive from a start with parallel spins.", "The band gap is direct, at Γ.", "At its size, the gap in r²SCAN is typically 20 to 40% too narrow, by our tests, and can be under half the real one."]}, "run_times": {"relaxation_and_ground_state": ["The learned potential PET-MAD, first guess at the structure, which DFT may not use (12 atoms): 10 s on 4 vCPUs (AMD EPYC).", "r²SCAN single point, 2 runs (12 atoms): 11 s (48 k-points, spin-polarised) and 11 s (192 k-points) on 4 vCPUs (Intel Xeon).", "r²SCAN relaxation (12 atoms, 80 k-points, 5 steps): 16 s on 4 vCPUs (Intel Xeon Platinum 8488C).", "r²SCAN single point with band energies, 2 runs (12 atoms, 96 k-points): 9 s (bands at 4 k-points) and 12 s (bands at 88 k-points) on 4 vCPUs (Intel Xeon).", "Together these used 4.6 vCPU-minutes."]}}